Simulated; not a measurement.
{"formula": "Sc3RuIr2Ge3", "space_group": "Amm2", "property": "electric field gradients and quadrupole couplings", "method": {"name": "r²SCAN", "program": "dft", "known_error": "These runs use's own PAW data, which differ from the ground state's."}, "notes": ["The gradients are for atoms at rest. Vzz is the tensor's principal value of largest size. A coupling is the size of eQVzz/h, for the isotope's tabulated quadrupole moment Q (Stone, IAEA, INDC(NDS)-0833, 2021). A site's number counts its element's sites in the structure's order.", "Spin–orbit coupling is left out, which can move the gradients at and beside Ir. In our tests it moved some heavy elements' by next to nothing, and Bi's in Bi₂Se₃ by over half."], "structure": {"cell": {"a": 3.759, "b": 11.605, "c": 6.74}, "sites": [["Sc", "2a", 0, 0, 0], ["Sc", "4d", 0, 0.2072, 0.3797], ["Ru", "2b", 0.5, 0, 0.3436], ["Ir", "4e", 0.5, 0.1236, 0.712], ["Ge", "2a", 0, 0, 0.5843], ["Ge", "4e", 0.5, 0.1659, 0.0891]], "relaxed_in": "r²SCAN", "starting_structure": "a calculated one from the Open Quantum Materials Database"}, "values": {"sites": {"Sc1": {"Vzz_1e21_V_per_m2": -1.02, "asymmetry": 0.18, "isotope": "45Sc", "quadrupole_coupling_size_MHz": 5.45, "highest_NQR_line_MHz": 1.16}, "Sc2": {"Vzz_1e21_V_per_m2": -1.25, "asymmetry": 0.42, "isotope": "45Sc", "quadrupole_coupling_size_MHz": 6.66, "highest_NQR_line_MHz": 1.4}, "Ru": {"Vzz_1e21_V_per_m2": 8.0, "asymmetry": 0.23, "isotope": "101Ru", "quadrupole_coupling_size_MHz": 89.0, "highest_NQR_line_MHz": 26.4}, "Ir": {"Vzz_1e21_V_per_m2": 16.4, "asymmetry": 0.38, "Vzz_axis": "along a", "isotope": "191Ir", "quadrupole_coupling_size_MHz": 323, "highest_NQR_line_MHz": 165}, "Ge1": {"Vzz_1e21_V_per_m2": -3.85, "asymmetry": 0.59, "isotope": "73Ge", "quadrupole_coupling_size_MHz": 18.2, "highest_NQR_line_MHz": 2.95}, "Ge2": {"Vzz_1e21_V_per_m2": 2.11, "asymmetry": 0.22, "isotope": "73Ge", "quadrupole_coupling_size_MHz": 9.99, "highest_NQR_line_MHz": 1.66}}}, "ground_state": {"method": "r²SCAN", "program": "dft", "energy_above_hull_meV_per_atom": 6, "magnetic_order": "none"}, "notes_on_the_results": {"notes": ["By Löwdin's projections in the DFT code, Ir's d orbitals hold 8.07 electrons, and dxy + dx²−y² − (dxz + dyz)/2 − dz² is −0.15, with z along the axis of Vzz. These counts move charge from anions to cations, so they compare only between sites with like neighbours, and to about 0.03 electron. A positive imbalance makes Vzz more positive, but uneven p orbitals, which aren't counted, often outweigh it.", "The gradient at Ir is less sure than the known error says.", "At Sc1, Sc2, Ru, Ge1 and Ge2, a coarser mesh of k-points may change the gradient by up to a quarter, or by 0.04 × 10²¹ V/m² where it is small."]}, "run_times": {"this_property": ["r²SCAN single point with electric field gradients (9 atoms, 2,688 k-points): 2.6 min on 4 vCPUs (Intel Xeon).", "r²SCAN single point with electric field gradients on a coarser k-mesh as a check (9 atoms, 1,296 k-points): 63 s on 4 vCPUs (Intel Xeon).", "r²SCAN single point (9 atoms, 600 k-points): 49 s on 4 vCPUs (AMD EPYC).", "Together these used 18 vCPU-minutes."]}}